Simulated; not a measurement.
{"title": "Selective deposition: the packing of a layer of NMe₃ [trimethylamine] on bare Ru(0001)", "series": [{"series": "Selective deposition: a layer of NMe₃ [trimethylamine] on each surface", "what_changes": "the surface"}, {"series": "Selective deposition: a layer of each inhibitor on bare Ru(0001)", "what_changes": "the inhibitor"}], "layer": "a layer of C₃H₈N from NMe₃, held by C–Ru and N–Ru bonds", "equation": "NMe₃ → C₃H₈N* + ½ H₂", "notation": "A star marks what is bound to the surface.", "method": {"slab": "The slab was cut from the bulk crystal, with 4 atomic layers. The lowest 2 are held at the bulk's places. Its pattern was then repeated in a wider cell. For this record DFT relaxed all but the 50 held atoms of the slab's 100 (Ru₁₀₀), in a periodic cell of 13.49 by 13.49 Å at 120° (1.57 nm²) that is 22.5 Å high.", "dft": "Plane-wave PAW DFT, with a cutoff of 510 eV (around which the plane waves fade out), a 2×2 mesh of k-points shifted from Γ by 0.5 and 0.5 of a step, Gaussian smearing of 0.2 eV and a dipole correction. Each gas is one molecule in a box, at the same cutoff. Structures were converged on r²SCAN+rVV10's own forces, nearly always to 0.04 eV/Å, and to 0.1 unless a doubt says otherwise, by our optimiser, in which a learned potential only chooses the next point. Each energy is then a single point with a search for lower electronic states, magnetic ones included. The values in optB88-vdW, rev-vdW-DF2 and RPBE are such single points on r²SCAN+rVV10's structures, and not those methods' own minima or saddles. RPBE has no dispersion term, so can put a state that dispersion binds, as it does a large adsorbed molecule, far too high.", "form": "Its form is the product of a first reaction on the clean face: scission of one of its C–H bonds. Our rule on r²SCAN+rVV10's rates picked it as the likeliest to last, of the forms that were calculated. The hydrogen that it leaves on the face is taken to go as H₂, with no barrier calculated. The fragment may well go on to lose more, which this layer leaves out.", "search": "Molecules were added one at a time, from 597 starts in all, which the potential PET-MAD (PET-MAD-S 1.6, learned from r²SCAN without spin), with D3(BJ) added, relaxed and ranked. The molecules could change their sites, and evenly spaced starts were tried too. The best were also annealed from 450 K with a second learned potential. At each listed coverage DFT took a few steps from the best few of each search, and relaxed the lowest. A lower packing may exist."}, "known_errors": ["This method's transition states missed our check against measurements: r²SCAN+rVV10 put 18 of 19, mostly of small molecules on silicon and metals, lower against the gas than experiments do, and was off by 0.38 eV on average (76% of their mean size, or 3.7 decades in a rate at 250 °C), and rev-vdW-DF2 by 0.30 eV (59%). A second check judged r²SCAN+rVV10's mean errors by pass marks that we fixed beforehand. Its measurements are mostly of small molecules, and its desorptions mostly of weakly bound ones, near 200 K. The 55 free-energy barriers to desorption from metals were 22% off, mostly too high, which passes, but is no better than guessing one value for all (rev-vdW-DF2 was 30% off, mostly too low, and misses). Without Au and Ag r²SCAN+rVV10's error is 32%, which would miss. The 31 on bare oxides and graphite were 18% off, which passes (rev-vdW-DF2 was 29% off, and misses). The 20 prefactors of desorption were 1.5 decades off, mostly too high, which only just passes, but is no better than guessing one value for all. The 16 free-energy barriers to a first reaction on metals were 26% off, mostly too low, which misses (rev-vdW-DF2 was 26% off, mostly too low, and misses). The 14 free-energy barriers to a layer's decomposition on metals were 51% off, mostly too high, which misses, and is no better than guessing one value for all (rev-vdW-DF2 was 50% off, and misses). The worst was four times too high, in a perfect layer that left its fragments no free site, and 3 more layers gave no value. The 10 chances that a precursor reacts at a collision were 4.2 decades off, too high in 8, which misses, and is no better than guessing one value for all (rev-vdW-DF2 was 4.0 decades off, too high in 8, and misses). About half of those references are our estimates from the dose that saturates a face, whereas the calculation is for its best site. The 12 chances that H₂ or CH₄ reacts at a collision with a metal were 1.6 decades off, too high in 12, which passes (rev-vdW-DF2 was 1.0 decades off, too high in 10, and passes). The 43 full layers' densities were 27% off, which misses. On metals the outcome was right for 42 of 43 molecules that react on heating, and 18 of 27 that leave whole, which misses. Another 5 of its slowest cases hadn't ended. No rate was checked for a precursor of Mo, Ru or Hf, on a native oxide, or for any precursor on a layer.", "Of 30 random early layers that were searched again, twice as hard and from another seed, 28 (nine on conductors) were compared in r²SCAN+rVV10, as the other two had since been given another form. The full layer's count changed in 10 (36%), by one molecule in seven and by two in three, so its density is rough. At the same coverage the mean energy of adding moved by 0.05 eV on average (4% of its mean size), either way. The first molecule's moved by over 0.1 eV in five, and by 0.69 eV (32%) at most.", "Every molecule takes one form, that of the first on the clean face, and counts only if it lies about as close to the face as that. Later reactions, such as further bonds to the face or cross-links, are left out, as are the barriers to adding each molecule. The cell holds a whole number of molecules, so the density comes in steps of 0.63 per nm². A real layer has disorder and gaps that so small a cell can't show.", "Energies are electronic ones, extrapolated to no smearing, with no zero-point, thermal or entropy terms and no spin–orbit coupling. They hold for this slab and coverage, and the slab's size wasn't varied for this case.", "These are calculated steps on ideal slabs, and no forecast of whether or where a film grows, even where the methods agree. A rule that we built on such steps called 22 of 50 published cases of selective deposition rightly (44%), where always saying “no selectivity” gets 25."], "coverages": {"about": "An energy of adding is the equation's, for each molecule that was added since the row before, and is negative where that is favourable. Heights are those of each molecule's top atom above the clean face's four highest heavy atoms. The hidden share and the widest opening (a circle's diameter) are of the molecules' van der Waals spheres, seen from straight above. The spacing is the mean distance to the nearest molecule's foot. Charges are Bader's, for each molecule's largest fragment. All but the energies are r²SCAN+rVV10's.", "in_order": [{"molecules": 0, "per_nm2": 0.0, "dipole_e_Å": 0.04, "work_function_eV": 5.14}, {"molecules": 1, "per_nm2": 0.6, "energy_of_adding_eV": {"r²SCAN+rVV10": -1.31, "rev-vdW-DF2": -1.11, "optB88-vdW": -1.06, "RPBE": 0.21}, "bonds_to_the_face": {"C–Ru": {"for_each_molecule": 2.0, "mean_Å": 2.28}, "N–Ru": {"for_each_molecule": 1.0, "mean_Å": 2.18}}, "heights_Å": [4.0], "spacing_Å": 13.5, "hidden_share": 0.18, "widest_opening_Å": 9.8, "charge_e": -0.2, "dipole_e_Å": 0.7, "work_function_eV": 4.39}, {"molecules": 2, "per_nm2": 1.3, "bonds_to_the_face": {"C–Ru": {"for_each_molecule": 2.0, "mean_Å": 2.28}, "N–Ru": {"for_each_molecule": 1.0, "mean_Å": 2.19}}, "heights_Å": [4.0, 4.0], "spacing_Å": 5.6, "hidden_share": 0.35, "widest_opening_Å": 8.2, "charge_e": -0.24, "dipole_e_Å": 1.21, "work_function_eV": 3.79}, {"molecules": 3, "per_nm2": 1.9, "bonds_to_the_face": {"C–Ru": {"for_each_molecule": 2.0, "mean_Å": 2.28}, "N–Ru": {"for_each_molecule": 1.0, "mean_Å": 2.2}}, "heights_Å": [4.0, 4.0, 4.0], "spacing_Å": 5.5, "hidden_share": 0.53, "widest_opening_Å": 5.3, "charge_e": -0.27, "dipole_e_Å": 1.62, "work_function_eV": 3.31}, {"molecules": 4, "per_nm2": 2.5, "bonds_to_the_face": {"C–Ru": {"for_each_molecule": 2.0, "mean_Å": 2.28}, "N–Ru": {"for_each_molecule": 1.0, "mean_Å": 2.22}}, "heights_Å": [4.0, 4.0, 4.0, 4.0], "spacing_Å": 5.4, "hidden_share": 0.7, "widest_opening_Å": 2.9, "charge_e": -0.31, "dipole_e_Å": 1.94, "work_function_eV": 2.94}, {"molecules": 5, "per_nm2": 3.2, "is": "the full layer", "bonds_to_the_face": {"C–Ru": {"for_each_molecule": 2.0, "mean_Å": 2.27}, "N–Ru": {"for_each_molecule": 1.0, "mean_Å": 2.25}}, "heights_Å": [4.0, 4.0, 4.0, 4.1, 4.1], "spacing_Å": 5.0, "hidden_share": 0.82, "widest_opening_Å": 2.3, "charge_e": -0.34, "dipole_e_Å": 2.15, "work_function_eV": 2.68}, {"molecules": 6, "per_nm2": 3.8, "is": "one more than the full layer", "bonds_to_the_face": {"C–Ru": {"for_each_molecule": 1.8, "mean_Å": 2.27}, "N–Ru": {"for_each_molecule": 0.8, "mean_Å": 2.25}}, "heights_Å": [4.0, 4.0, 4.0, 4.2, 4.2, 5.0], "spacing_Å": 4.4, "hidden_share": 0.91, "widest_opening_Å": 2.6, "charge_e": -0.33, "dipole_e_Å": 2.1, "work_function_eV": 2.73}]}, "full_layer": {"criterion": "By our own criterion the layer is full once further molecules would each gain over 1.1 eV less than the first, on average. That is, roughly and within bounds of our own, how much more weakly a molecule could bind and still be taken up and stay at 200 °C.", "molecules": 5, "per_nm2": 3.2, "count_by_each_method_among_the_listed_coverages": {"r²SCAN+rVV10": 5, "rev-vdW-DF2": 5, "optB88-vdW": 5, "RPBE": 4}}, "values": [{"quantity": "the energy of adding the first molecule", "eV": {"r²SCAN+rVV10": -1.31, "rev-vdW-DF2": -1.11, "optB88-vdW": -1.06, "RPBE": 0.21}, "agreement": "The slab's 3 methods with dispersion agree on the sign, and span 0.25 eV, or 19% of r²SCAN+rVV10's value. RPBE, without dispersion, has the opposite sign to r²SCAN+rVV10."}, {"quantity": "the mean energy of adding a molecule, up to the full layer", "eV": {"r²SCAN+rVV10": -0.95, "rev-vdW-DF2": -0.75, "optB88-vdW": -0.72, "RPBE": 0.69}, "agreement": "The slab's 3 methods with dispersion agree on the sign, and span 0.23 eV, or 24% of r²SCAN+rVV10's value. RPBE, without dispersion, has the opposite sign to r²SCAN+rVV10."}], "notes": ["On a 3×3 mesh of k-points, r²SCAN+rVV10 moves the first molecule's energy by +0.02 eV (1%).", "On a 3×3 mesh of k-points, r²SCAN+rVV10 moves the full layer's mean energy by +0.02 eV (2%).", "optB88-vdW's values are less sure, since the program warned of the cell with 6 molecules (density in vacuum).", "rev-vdW-DF2's values are less sure, since the program warned of the cell with 6 molecules (density in vacuum).", "RPBE's values are less sure, since the program warned of the cell with 6 molecules (density in vacuum)."], "structure": {"about": "The full layer as r²SCAN+rVV10 relaxed it, in Å, without the hydrogens on carbon. The vacuum lies along +z.", "cell_in_the_plane": [[13.49, 0.0], [-6.74, 11.68]], "molecules": ["C 4.59 3.88 14.18; N 3.36 3.11 14.52; C 3.72 1.83 15.13; C 2.47 3.81 15.44", "C 13.31 0.41 14.15; N 13.32 -1.03 14.50; C 14.41 -1.37 15.41; C 12.06 -1.42 15.14", "C 1.69 8.88 14.14; N 0.44 8.17 14.52; C 0.72 7.01 15.37; C -0.48 9.06 15.23", "C -4.17 7.42 14.13; N -4.13 5.99 14.52; C -2.97 5.71 15.37; C -5.35 5.62 15.24", "C 7.74 2.01 14.13; N 8.98 1.29 14.53; C 9.94 2.20 15.14; C 8.65 0.26 15.52"], "atoms_of_the_face_that_they_are_bonded_to": "Ru 12.21 0.78 12.35; Ru 9.46 0.77 12.36; Ru 6.76 0.79 12.32; Ru 1.33 0.79 12.30; Ru 8.06 3.08 12.32; Ru 5.36 3.17 12.31; Ru 2.70 3.09 12.37; Ru 9.44 5.42 12.34; Ru 4.06 5.43 12.33; Ru 8.15 7.77 12.36; Ru 2.71 7.80 12.32; Ru -0.01 7.77 12.36; Ru -2.72 7.81 12.30; Ru 6.73 10.09 12.34; Ru 1.38 10.05 12.36"}, "run_times": ["search for a layer's packing with the learned potential PET-MAD and D3(BJ), 8 runs (112 to 196 atoms): 205 to 897 s each on 32 vCPUs (AMD EPYC, Intel Xeon).", "r²SCAN+rVV10 relaxation, with the learned potential PET-MAD choosing the steps, 3 runs (100 to 148 atoms): 48 to 235 s each on 16 vCPUs (AMD EPYC).", "r²SCAN+rVV10 single point, with a search for lower electronic states, 10 runs (100 to 184 atoms): 842 to 4,030 s each on 16 vCPUs (AMD EPYC, Intel Xeon).", "anneals by molecular dynamics, and relaxations with a learned potential, and not DFT, 7 runs (112 to 184 atoms): 124 to 150 s each on one shared H100.", "r²SCAN+rVV10 start of a relaxation, with the learned potential PET-MAD choosing the steps, 34 runs (112 to 184 atoms): 88 to 1,047 s each on 16 vCPUs (AMD EPYC, Intel Xeon).", "r²SCAN+rVV10 relaxation of a molecule in the DFT code, with the learned potential PET-MAD choosing the steps, 2 runs (2 to 13 atoms): 13 to 52 s each on 8 vCPUs (AMD EPYC, Intel Xeon).", "r²SCAN+rVV10 single point of a molecule in the DFT code, with a search for lower electronic states, 2 runs (2 to 13 atoms): 14 to 59 s each on 8 vCPUs (AMD EPYC, Intel Xeon).", "search for a layer's weakest molecule with the learned potential PET-MAD and D3(BJ) (160 atoms): 37 s on 16 vCPUs (Intel Xeon).", "rev-vdW-DF2 single point, with a search for lower electronic states, 8 runs (100 to 172 atoms): 397 to 1,534 s each on 16 vCPUs (AMD EPYC, Intel Xeon).", "optB88-vdW single point, with a search for lower electronic states, 8 runs (100 to 172 atoms): 486 to 662 s each on 16 vCPUs (AMD EPYC, Intel Xeon).", "RPBE single point, with a search for lower electronic states, 8 runs (100 to 172 atoms): 379 to 767 s each on 16 vCPUs (AMD EPYC, Intel Xeon).", "rev-vdW-DF2 single point of a molecule in the DFT code, with a search for lower electronic states, 2 runs (2 to 13 atoms): 14 s each on 8 vCPUs (AMD EPYC).", "optB88-vdW single point of a molecule in the DFT code, with a search for lower electronic states, 2 runs (2 to 13 atoms): 14 s each on 8 vCPUs (AMD EPYC).", "RPBE single point of a molecule in the DFT code, with a search for lower electronic states, 2 runs (2 to 13 atoms): 7 to 8 s each on 8 vCPUs (AMD EPYC).", "r²SCAN+rVV10 single point, with a search for lower electronic states, 3 runs (100 to 160 atoms): 641 to 3,094 s each on 32 vCPUs (AMD EPYC, Intel Xeon)."]}